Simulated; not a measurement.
{"formula": "TlAg3ZrSe4", "space_group": "P-43m", "property": "spin–orbit splittings at the band edges", "method": {"name": "r²SCAN with spin–orbit coupling", "program": "dft", "known_error": "In our tests on 11 semiconductors with no atom heavier than tellurium, r²SCAN's split-off energies were typically 5% under the measured ones (in Carrier and Wei, arXiv:cond-mat/0403409), while its gaps are usually too narrow, and its spin splittings have had only one test against measurement (Sakano et al., arXiv:1205.3005)."}, "notes": ["The bands, and so the gap, were made self-consistent with spin–orbit coupling, with no atom moved.", "Coordinates of k are in the reciprocal axes of the conventional cell.", "The remaining notes are on the crystal's structure and ground state.", "r²SCAN+rVV10 puts Cu's and Ag's filled d levels too high, so such a compound's gap is typically 0.6 to 1.1 eV too narrow, and can close."], "values": {"r²SCAN_gap_without_the_coupling_eV": 2.02, "r²SCAN_gap_with_the_coupling_eV": 1.92, "valence_top_at": "R", "conduction_bottom_at": "near k = (0.5, 0.02, 0.02)", "valence_split_off_energy_eV": 0.051, "valence_spin_splitting_meV": 0, "conduction_spin_splitting_meV": 18, "conduction_spin_splitting_coefficient_α_eV_Å": 0.31}, "structure": {"cell": {"a": 6.428}, "sites": [["Tl", "1a", 0, 0, 0], ["Ag", "3c", 0, 0.5, 0.5], ["Zr", "1b", 0.5, 0.5, 0.5], ["Se", "4e", 0.2724, 0.2724, 0.2724]], "relaxed_in": "r²SCAN+rVV10", "starting_structure": "a calculated one from the Open Quantum Materials Database"}, "ground_state": {"method": "r²SCAN+rVV10", "program": "dft", "energy_above_hull_meV_per_atom": 101, "magnetic_order": "none"}, "notes_on_the_results": {"notes": ["Without the coupling, the valence edge at R is a threefold level. With it, the edge there is fourfold, counting spins, and a twofold level lies 51 meV lower, which is the split-off energy.", "Without the coupling, the conduction edge isn't a threefold level that lies clear of the other bands, so it gets no split-off energy.", "Spins at the valence edge: the band's two branches lie within 1 meV of each other. At R the level is fourfold, or nearly, so no one linear coefficient describes it.", "Spins at the conduction edge: the band's two branches lie 18 meV apart. The edge lies 0.029 Å⁻¹ from X, where time reversal makes them meet, and 3.9 meV lower than the band there. Near X they part by 2αk, with a linear coefficient α of 0.31 eV Å across [1 0 0] and next to nothing along it. The spins turn the opposite way to k as k goes round the point, in Dresselhaus's pattern. Their component along any one axis makes up at most 50% of their squared length, with each direction of k weighted by its splitting squared. The points that are equivalent to it, or nearly, have other axes, and over them all the share is 33%. Rashba's pattern makes up 0% of the spins' squared length, with the same weights."]}, "run_times": {"this_property": ["r²SCAN single point, 2 runs (9 atoms): 8 s (32 k-points) and 13 s (128 k-points) on 4 vCPUs (Intel Xeon).", "r²SCAN single point with band energies, 2 runs (9 atoms, 32 k-points): 12 s (bands at 8 k-points) and 14 s (bands at 19 k-points) on 4 vCPUs (Intel Xeon).", "r²SCAN+SOC single point with band energies (9 atoms, 32 k-points, with a search for the band edges over many further k-points): 15 s on 16 vCPUs (AMD EPYC).", "Together these used 7.1 vCPU-minutes."]}}